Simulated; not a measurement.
{"formula": "Cs2KRhF6", "space_group": "Fm-3m", "property": "lattice thermal conductivity", "of": {"temperature_K": 600}, "method": {"name": "the phonons' Boltzmann equation with three-phonon, four-phonon and isotope scattering, and wave-like tunnelling between branches, on forces from r²SCAN", "program": "The DFT code, phono3py 4.13 and FourPhonon 1.3, with our own scripts for the force constants", "known_error": "In our tests near 300 K, some in PBEsol, crystals that were too anharmonic for this method or had imaginary modes came out at 0.3 to 4 times the measured value."}, "notes": ["The crystal is taken as perfectly ordered, and any mixing of its elements on one kind of site, as in a solid solution, would usually lower the conductivity, and greatly if their masses differ widely.", "Wavevectors q are in the reciprocal axes of the conventional cell.", "The remaining notes are on the crystal's structure and ground state.", "In our tests on compounds of Rh, Ir, Pd, Pt or Au with oxygen or a halogen, the gap in r²SCAN was typically 30 to 50% narrower than HSE06's, which may itself be too wide."], "caution": "Some of these results are doubtful; see the notes after them.", "values": {"conductivity_W_per_m_K": null}, "structure": {"cell": {"a": 9.062}, "sites": [["Cs", "8c", 0.25, 0.25, 0.25], ["K", "4a", 0, 0, 0], ["Rh", "4b", 0.5, 0.5, 0.5], ["F", "24e", 0.2804, 0, 0]], "relaxed_in": "r²SCAN", "starting_structure": "a calculated one from the Materials Project"}, "ground_state": {"method": "r²SCAN", "program": "dft", "energy_above_hull_meV_per_atom": 0, "magnetic_order": "none"}, "notes_on_the_results": {"notes": ["The conductivity isn't settled, since in displacements as large as thermal motion's at 600 K the cubic forces are 30.5% of the harmonic ones, and we trust force constants of the lattice at rest only up to 30%. The fitted force constants give no imaginary phonon.", "Its phonons' widths are on average 22.6% of their frequencies, counting none as over 100%, where we trust this perturbation theory only up to 8%. Without four-phonon scattering, whose calculated rates are unsure once they are so high, the mean width would be 3.2%. The solution itself came to 0.64 W/(m K), as a mean over directions. That and the figures below may be far off, and count as no values. In our tests, crystals that were too anharmonic mostly came out at 0.4 to 0.9 times their measured conductivities, but CuI at 4 times. The force constants were fitted to the forces in 52 randomly displaced supercells, with Born charges found by perturbation theory with r²SCAN.", "The heat capacity is 2.15 MJ/(m³ K). In displacements as large as classical thermal motion's, the cubic forces are 30% of the harmonic ones. The strongest bonds set that figure, which says little of a loosely held atom. Over all the modes, most of which carry little heat, the phonons' widths are on average 22.6% of their frequencies, and would be 3.2% without four-phonon scattering. Four-phonon collisions make 40% of the scattering of those that carry the heat.", "Half of the heat is carried by phonons below 32 cm⁻¹, and nine tenths below 80, in a spectrum that reaches 548 and whose widest gap runs from 273 to 490. Half is carried by free paths of over 7.0 nm, in modes that hold 0.71% of the heat capacity. Half is carried by phonons that are faster than 1.9 km/s, and half by those that live longer than 2.7 ps. These medians follow whichever modes still carry the heat, so more scattering can raise them.", "By frequency, in steps of 20 cm⁻¹ from zero, the shares of the heat are 18, 42, 25, 4, 2, 2, 0, 0, 1 and 1%, with 4% above 200. By branch, counted from the lowest at each wavevector, the first 6 carry 26, 29, 29, 2, 1 and 2%, and the other 24 together 12%.", "These are the 8 modes with the largest shares of the heat on this mesh of 729 wavevectors, each with its number of equivalent wavevectors, its frequency, speed and lifetime, and their joint share: branch 3 at q = (1/9, 1/9, 1/9), ×8, 25 cm⁻¹, 3.4 km/s, 6.7 ps, 9.1%; branch 3 at q = (2/9, 0, 0), ×6, 32 cm⁻¹, 3.5 km/s, 7.0 ps, 7.3%; branch 1 at q = (1/9, 1/9, 1/9), ×8, 16 cm⁻¹, 2.2 km/s, 11 ps, 6.5%; branch 2 at q = (1/9, 1/9, 1/9), ×8, 16 cm⁻¹, 2.2 km/s, 11 ps, 6.5%; branch 3 at q = (1/3, 1/9, 1/9), ×24, 47 cm⁻¹, 2.7 km/s, 2.6 ps, 4.8%; branch 2 at q = (1/3, 1/9, 1/9), ×24, 27 cm⁻¹, 2.1 km/s, 4.2 ps, 4.5%; branch 2 at q = (2/9, 2/9, 0), ×12, 28 cm⁻¹, 2.0 km/s, 6.1 ps, 3.5%; branch 1 at q = (1/3, 1/9, 1/9), ×24, 25 cm⁻¹, 1.9 km/s, 3.8 ps, 3.4%. The modes nearest Γ also stand for the longer waves that the mesh misses, so their shares, and those of the lowest frequencies, depend on the mesh. The four-phonon rates are sampled at random, so the lifetime and share of a mode that is scattered mostly that way can be far off.", "It would be 111% higher without four-phonon scattering, the same with one isotope of each element, and the same by relaxation times, which treat every collision as resisting the flow. The rise without four-phonon scattering is more than those collisions' share suggests, partly since it rests on modes with little other scattering, which are sampled coarsely. Tunnelling between modes gives 43% of it, or 0.27 W/(m K), which is left out of the shares of the heat above. Our own correction for the longest sound waves, which phono3py's mesh samples poorly, gives 9% of the conductivity. In grains of 100 nm, whose walls scatter every phonon, it is 0.60 W/(m K), or 94% as much. That includes 0.27 W/(m K) of tunnelling, which was calculated again with the walls' scattering added to the modes' widths. Of the heat in those grains, tunnelling aside, half is carried below 37 cm⁻¹ and nine tenths below 87, and the lowest three branches carry 82%. Tunnelling isn't calculated again for the mean values without four-phonon scattering and with one isotope of each element, but is held at 0.27 W/(m K).", "By the fitted force constants, the lowest optical mode at Γ is 64 cm⁻¹, with 100% of its kinetic energy on Cs; and the lowest mode of the waves that double the cell, at X, is 50 cm⁻¹, moving the atoms mostly across the wavevector, with 96% of its kinetic energy on Cs. A mode can be low because its atoms are heavy, so these shares needn't show which atom is held most loosely.", "At 600 K its phonons are strongly damped. Heat then also shifts their frequencies, which is left out, and can change the value by a third or more.", "A separate calculation of its harmonic spectrum, by frozen waves, found no imaginary mode at its own wavevectors."]}, "run_times": {"this_property": ["Drawing of randomly displaced supercells: 1 s on 4 vCPUs (AMD EPYC).", "r²SCAN single point, 46 runs: from 9 s (30 atoms, 4 k-points) to 27 s (40 atoms, 2×2×2 k-mesh) on 4 vCPUs (AMD EPYC), summing to 13 min.", "r²SCAN single point, 10 runs (50 atoms): from 10 s (2×2×2 k-mesh) to 14 s (12 k-points) on 16 vCPUs (AMD EPYC), summing to 1.8 min.", "r²SCAN DFPT permittivity and Born charges with their ground state (10 atoms, 5×5×5 k-mesh, further k-points of its own for the field's response): 8 s on 16 vCPUs (AMD EPYC).", "phono3py and FourPhonon, phonon Boltzmann transport with three-phonon scattering and randomly sampled four-phonon processes, after a fit of force constants to given forces (10 atoms, 729 three-phonon q-points): 39 s on 16 vCPUs (Intel Xeon).", "Together these used 95 vCPU-minutes."]}}